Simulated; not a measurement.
{"material": "amorphous SiO₂/largely crystalline HfO₂ with an oxide layer of 75% Ti and 25% Ho", "family": "dipole layers between amorphous silica and largely crystalline hafnia", "design": {"dopant": "Ho", "codopant": "Ti", "share": 75}, "added_cations_1e14_per_cm2": {"Ho": 1.81, "Ti": 5.44}, "method": "Learned potentials made this structure. NEP89 quenched the two films, and PET-MAD relaxed them, and then, with every mass set to 25 u, melted the middle of the stack at 5000 K, held it at 3200 K for 4.5 ps, cooled it to 1400 K in 9 ps and then to 100 K, and relaxed it. r²SCAN in our DFT code at 500 eV (PAW, Γ point, dipole correction) then relaxed it for up to 12 steps, towards 0.12 eV/Å. Atoms tagged 0 stayed where the potentials put them, and those tagged 2 moved as one body. The undoped stacks' and crystalline oxides' values were calculated beforehand in our DFT code, with the same PAW files. A threshold shift is the vacuum step of a blank, which is the same stack with a layer of HfO₂, less this stack's. The learned potential is poor for open 4f shells, so it melted Y in place of Ho, and only the DFT relaxation tells the two apart. There Ho is trivalent, with its 4f electrons held in the core, so their levels are left out of the gap.", "check_against_measurements": "This method missed its check: for six elements, differences between mean shifts were 0.32 V off, where 0.25 was allowed and predicting no change gives 0.44. That supports a large change's direction, and not its size. The other quantities are unchecked. No measured shift was compared for Ho. Measured with Ti alone, in other stacks: about +0.25 V for 1 nm of its oxide (Maeng et al., Applied Physics Letters 96, 082905, 2010).", "limits": "There is no silicon channel, gate metal or fixed charge, and the layer was put at the interface by hand. The potentials have no explicit long-range electrostatics. PET-MAD's energies favour large dipoles more than r²SCAN's do, so it probably exaggerates differences between layers. The slab's free faces can set its gap. The melt's height is fixed by an assumed volume for each oxide, which the added thickness mostly repeats.", "note": "This is one small glass. Its step scatters from glass to glass by 0.6 to 1.2 V, depending on the layer, so only the mean of many is a prediction. A state's shares are as our DFT code divides it among the atoms, and another division would give other shares.", "caution": "Some of these results are doubtful; see the notes after them.", "zero_of_the_shifts": "The blank only adds HfO₂ to HfO₂, which should shift nothing, yet its vacuum step lies 0.26 ± 0.05 V from that of the stack with no layer, for an unknown cause. So the zero of these shifts is unsure by about that much, and those from the blank were mostly more negative than the measured ones. This layer's mean shift is negative from the blank and positive from the stack with no layer, so the calculation doesn't show which way it moves a threshold.", "threshold_shift_of_all_cells_V": {"mean": -0.212, "standard_error": 0.063, "cells": 127, "mean_from_the_stack_with_no_layer": 0.057}, "r2SCAN": {"vacuum_step_hafnia_less_silica_eV": -0.759, "slab_gap_eV": 2.951, "highest_filled_state_shares": {"Si": 0.0, "O": 0.96, "Hf": 0.04, "Ti": 0.0, "Ho": 0.0}, "lowest_empty_state_shares": {"Si": 0.02, "O": 0.21, "Hf": 0.02, "Ti": 0.75, "Ho": 0.01}, "threshold_shift_V": -1.158, "largest_force_left_eV_per_angstrom": 0.114, "dopants": {"Ho": {"effective_coordination_number": 6.28, "oxygen_bond_angstrom": 2.291, "share_of_its_oxygens_on_Si": 0.23, "share_of_its_oxygens_on_Hf": 0.77}, "Ti": {"effective_coordination_number": 4.39, "oxygen_bond_angstrom": 1.868, "share_of_its_oxygens_on_Si": 0.33, "share_of_its_oxygens_on_Hf": 0.62}}, "Si_O_Si_bridges": 43, "oxygens_on_one_Si": 11, "O_O_bonds": 0}, "structure_from_the_learned_potentials": {"cell_angstrom": [10.5, 10.5, 29.0], "elements": "Si Si O O Si O Si O O O O O Si O O O Si O O O O Si O O Si O O O O O Si O O O O O O Si O O Si O O O Si O O O O O O Si O Si O O O Si O Si Si O Si Si Si Si Si O Si O Si O O O O Hf O Hf O O Hf O O Hf Hf Hf O Hf Hf O Hf O O O O O O O O Hf Hf O O O Hf Hf O Hf O O O O O Hf O O Hf Hf O O O Hf O O O O O Hf O O O Hf Hf O O O O Hf Hf Hf O O O O O O O O O Ti O O Ti O O Ho Ti O Ho O O O O Ti O Ti Ti", "tags": "11101100101010010100111100111001100011101110011100100000011110100000011022212222111112112111122221212221221222112112221111211121112221221121212111111111111111111111111", "positions_angstrom": [[8.676, 9.563, 12.781], [9.468, 7.177, 11.318], [9.079, 7.909, 9.954], [8.092, 8.083, 7.762], [0.256, 2.88, 9.127], [7.303, 9.593, 11.891], [3.524, 4.917, 7.787], [3.116, 3.634, 6.842], [3.022, 9.404, 10.906], [4.098, 6.416, 5.295], [4.446, 3.427, 11.468], [0.769, 2.7, 5.866], [3.212, 9.581, 12.538], [2.774, 8.664, 6.265], [2.64, 6.227, 7.428], [7.626, 1.492, 9.761], [5.498, 5.743, 5.927], [0.553, 4.3, 9.893], [1.29, 6.825, 5.339], [4.812, 10.078, 5.859], [5.333, 10.305, 10.232], [0.976, 5.177, 11.222], [9.369, 8.114, 12.582], [3.187, 1.451, 10.288], [6.309, 0.128, 6.053], [5.06, 5.32, 7.434], [9.54, 7.132, 16.454], [2.549, 5.42, 11.445], [3.498, 4.24, 9.286], [6.863, 2.955, 7.496], [2.055, 2.389, 6.822], [5.182, 2.242, 9.107], [2.357, 0.996, 17.694], [10.346, 6.828, 7.68], [1.585, 2.335, 8.38], [8.13, 5.674, 8.774], [0.649, 2.163, 13.143], [7.481, 2.403, 11.121], [6.35, 1.553, 12.006], [6.619, 6.899, 5.871], [10.199, 1.659, 11.938], [0.064, 1.814, 10.343], [4.584, 5.33, 13.348], [3.594, 10.123, 8.294], [2.75, 7.057, 6.034], [5.835, 5.993, 10.57], [7.142, 3.814, 10.426], [9.724, 0.142, 12.196], [6.418, 1.572, 5.294], [9.166, 7.465, 5.439], [8.406, 5.872, 11.412], [3.431, 10.082, 6.688], [10.021, 4.987, 5.929], [7.791, 7.989, 6.154], [2.642, 0.963, 6.324], [6.151, 4.342, 5.32], [6.517, 0.387, 7.638], [2.893, 8.289, 15.074], [2.203, 0.203, 13.036], [3.736, 10.446, 9.868], [4.009, 2.836, 10.002], [9.66, 3.036, 7.849], [7.294, 5.396, 10.206], [9.029, 7.041, 8.601], [10.364, 6.546, 6.069], [6.956, 3.012, 5.863], [6.589, 1.735, 8.524], [8.534, 3.008, 5.467], [9.867, 3.431, 6.274], [0.444, 6.678, 10.993], [5.964, 10.447, 11.712], [7.341, 9.453, 5.601], [5.953, 7.421, 23.7], [8.345, 9.17, 21.693], [3.145, 0.42, 23.647], [5.794, 3.981, 17.58], [5.624, 2.171, 21.889], [9.762, 0.417, 22.178], [5.952, 0.421, 23.7], [3.096, 9.172, 21.69], [8.057, 10.461, 16.092], [3.558, 4.665, 17.401], [10.321, 4.934, 17.599], [2.951, 9.264, 19.546], [5.712, 7.899, 18.059], [7.097, 9.17, 23.277], [9.657, 3.928, 20.097], [3.519, 5.591, 19.264], [4.511, 7.421, 22.173], [1.492, 5.4, 15.389], [8.994, 9.029, 19.484], [8.268, 1.843, 15.792], [6.176, 10.38, 16.555], [5.624, 5.67, 21.888], [3.095, 2.172, 21.691], [0.703, 0.418, 23.703], [3.095, 5.674, 21.691], [3.927, 0.387, 20.052], [8.393, 3.922, 23.652], [3.582, 5.154, 15.44], [1.848, 5.668, 23.278], [5.952, 3.922, 23.702], [0.373, 9.169, 21.89], [0.176, 4.694, 12.559], [7.098, 5.67, 23.278], [1.848, 2.168, 23.278], [9.182, 9.89, 17.659], [7.097, 2.17, 23.278], [0.703, 3.919, 23.706], [3.144, 3.921, 23.646], [0.516, 0.134, 15.873], [9.882, 7.302, 20.002], [8.345, 2.172, 21.694], [1.897, 1.124, 14.759], [7.01, 3.841, 13.209], [3.145, 7.421, 23.649], [9.761, 7.418, 22.178], [4.512, 3.922, 22.174], [10.118, 2.003, 18.057], [1.703, 6.658, 18.351], [4.137, 9.189, 17.9], [0.306, 5.477, 19.427], [0.373, 5.669, 21.891], [7.123, 8.596, 19.174], [3.154, 9.836, 15.463], [4.083, 7.516, 19.904], [0.372, 2.169, 21.893], [4.327, 0.533, 16.795], [7.474, 2.904, 18.31], [5.298, 4.04, 15.622], [0.705, 7.418, 23.703], [1.85, 9.167, 23.277], [9.761, 3.918, 22.179], [1.04, 9.566, 18.95], [8.394, 7.421, 23.653], [8.394, 0.419, 23.651], [7.645, 4.808, 16.686], [8.768, 2.264, 19.586], [4.512, 0.422, 22.175], [9.267, 3.364, 16.582], [5.623, 9.172, 21.887], [9.391, 0.408, 20.114], [8.345, 5.673, 21.693], [6.801, 7.66, 16.43], [4.78, 10.102, 12.755], [4.551, 3.989, 19.956], [4.816, 2.196, 17.842], [0.724, 2.747, 15.645], [5.508, 5.922, 18.335], [7.969, 6.433, 15.867], [7.874, 6.27, 14.059], [1.915, 4.332, 19.656], [0.924, 3.915, 14.25], [1.433, 7.966, 15.686], [2.757, 3.659, 14.086], [3.143, 2.384, 19.366], [0.756, 6.585, 16.652], [3.874, 1.626, 15.14], [5.042, 2.942, 13.717], [3.883, 7.125, 15.643], [2.998, 8.226, 13.409], [8.31, 9.724, 14.309], [8.832, 2.585, 11.989], [4.35, 5.318, 11.64], [9.478, 4.303, 14.762], [0.579, 0.377, 17.642], [8.463, 4.765, 13.267]]}, "structure_after_r2SCAN": {"cell_angstrom": [10.5, 10.5, 29.0], "elements": "Si Si O O Si O Si O O O O O Si O O O Si O O O O Si O O Si O O O O O Si O O O O O O Si O O Si O O O Si O O O O O O Si O Si O O O Si O Si Si O Si Si Si Si Si O Si O Si O O O O Hf O Hf O O Hf O O Hf Hf Hf O Hf Hf O Hf O O O O O O O O Hf Hf O O O Hf Hf O Hf O O O O O Hf O O Hf Hf O O O Hf O O O O O Hf O O O Hf Hf O O O O Hf Hf Hf O O O O O O O O O Ti O O Ti O O Ho Ti O Ho O O O O Ti O Ti Ti", "tags": "11101100101010010100111100111001100011101110011100100000011110100000011022212222111112112111122221212221221222112112221111211121112221221121212111111111111111111111111", "positions_angstrom": [[8.681, 9.438, 12.659], [9.531, 7.086, 11.287], [9.158, 7.881, 9.954], [8.092, 8.083, 7.762], [0.227, 2.812, 9.109], [7.368, 9.442, 11.696], [3.524, 4.917, 7.787], [3.116, 3.634, 6.842], [2.993, 9.346, 10.872], [4.098, 6.416, 5.295], [4.525, 3.326, 11.377], [0.769, 2.7, 5.866], [3.27, 9.444, 12.496], [2.774, 8.664, 6.265], [2.64, 6.227, 7.428], [7.454, 1.49, 9.88], [5.498, 5.743, 5.927], [0.521, 4.198, 9.923], [1.29, 6.825, 5.339], [4.812, 10.078, 5.859], [5.308, 10.258, 10.193], [0.97, 5.077, 11.221], [9.406, 7.989, 12.574], [3.164, 1.416, 10.283], [6.309, 0.128, 6.053], [5.06, 5.32, 7.434], [9.557, 6.873, 16.169], [2.534, 5.186, 11.534], [3.488, 4.242, 9.287], [6.863, 2.955, 7.496], [2.055, 2.389, 6.822], [5.082, 2.192, 8.938], [2.402, 0.965, 17.266], [10.346, 6.828, 7.68], [1.585, 2.335, 8.38], [8.13, 5.674, 8.774], [0.713, 2.082, 12.958], [7.336, 2.488, 11.288], [6.319, 1.353, 12.1], [6.619, 6.899, 5.871], [10.192, 1.535, 11.83], [0.018, 1.668, 10.234], [4.57, 5.102, 13.33], [3.594, 10.123, 8.294], [2.75, 7.057, 6.034], [5.838, 5.93, 10.596], [7.196, 3.77, 10.248], [9.756, 0.02, 12.142], [6.418, 1.572, 5.294], [9.166, 7.465, 5.439], [8.468, 5.788, 11.33], [3.431, 10.082, 6.688], [10.021, 4.987, 5.929], [7.791, 7.989, 6.154], [2.642, 0.963, 6.324], [6.151, 4.342, 5.32], [6.517, 0.387, 7.638], [2.904, 8.108, 14.985], [2.41, 0.168, 13.056], [3.717, 10.41, 9.867], [3.992, 2.779, 9.924], [9.66, 3.036, 7.849], [7.293, 5.351, 10.171], [9.029, 7.041, 8.601], [10.364, 6.546, 6.069], [6.956, 3.012, 5.863], [6.589, 1.735, 8.524], [8.534, 3.008, 5.467], [9.867, 3.431, 6.274], [0.518, 6.598, 10.976], [6.005, 10.285, 11.646], [7.341, 9.453, 5.601], [5.947, 7.203, 23.512], [8.339, 8.952, 21.504], [3.139, 0.202, 23.459], [5.822, 3.782, 17.474], [5.618, 1.953, 21.7], [9.756, 0.199, 21.99], [5.946, 0.203, 23.512], [3.09, 8.953, 21.502], [8.094, 10.2, 15.989], [3.559, 4.385, 17.268], [10.335, 4.729, 17.425], [2.991, 9.02, 19.401], [5.741, 7.721, 17.749], [7.091, 8.952, 23.089], [9.678, 3.702, 19.913], [3.531, 5.395, 19.105], [4.505, 7.202, 21.985], [1.525, 5.204, 15.183], [8.971, 8.793, 19.314], [8.213, 1.596, 15.745], [6.277, 9.961, 16.663], [5.618, 5.452, 21.7], [3.089, 1.954, 21.502], [0.697, 0.199, 23.515], [3.089, 5.456, 21.503], [3.919, 0.193, 19.816], [8.387, 3.703, 23.464], [3.608, 4.928, 15.348], [1.842, 5.45, 23.09], [5.946, 3.704, 23.513], [0.367, 8.951, 21.702], [0.106, 4.637, 12.54], [7.092, 5.452, 23.09], [1.842, 1.95, 23.09], [9.286, 9.622, 17.484], [7.091, 1.951, 23.09], [0.697, 3.7, 23.518], [3.138, 3.702, 23.458], [0.564, -0.022, 15.648], [9.911, 7.098, 19.801], [8.339, 1.953, 21.505], [2.13, 1.031, 14.798], [6.966, 3.602, 12.685], [3.139, 7.203, 23.461], [9.755, 7.2, 21.99], [4.506, 3.703, 21.986], [10.134, 1.79, 17.906], [1.722, 6.437, 18.193], [4.122, 8.943, 17.747], [0.324, 5.25, 19.263], [0.367, 5.45, 21.703], [7.145, 8.294, 18.942], [3.223, 9.632, 15.404], [4.096, 7.278, 19.775], [0.366, 1.951, 21.705], [4.463, 0.289, 16.722], [7.511, 2.73, 18.187], [5.356, 3.846, 15.501], [0.699, 7.2, 23.515], [1.844, 8.949, 23.089], [9.755, 3.7, 21.991], [1.185, 9.479, 18.72], [8.388, 7.203, 23.464], [8.388, 0.201, 23.462], [7.663, 4.587, 16.559], [8.787, 2.034, 19.435], [4.506, 0.204, 21.987], [9.251, 3.129, 16.474], [5.617, 8.953, 21.699], [9.382, 0.17, 19.927], [8.339, 5.454, 21.505], [6.822, 7.386, 16.133], [4.882, 9.748, 12.681], [4.579, 3.778, 19.752], [4.898, 1.974, 17.73], [0.664, 2.574, 15.548], [5.47, 5.758, 18.095], [7.983, 6.146, 15.647], [7.824, 5.908, 13.836], [1.932, 4.106, 19.485], [0.918, 3.664, 14.136], [1.447, 7.778, 15.598], [2.793, 3.243, 14.162], [3.162, 2.199, 19.148], [0.766, 6.359, 16.478], [4.23, 1.304, 15.015], [5.059, 2.748, 13.614], [3.888, 6.922, 15.539], [2.941, 8.08, 13.324], [8.203, 9.605, 14.157], [8.868, 2.496, 11.938], [4.366, 5.19, 11.616], [9.414, 3.997, 14.597], [0.632, 0.207, 17.407], [8.551, 4.497, 13.054]]}, "notes_on_the_results": {"known_limit": "Where our DFT code holds a lanthanide's 4f shell in the core, it uses pslibrary's PAW files with an added f projector. That projector was set by agreement with VASP, so a repeat in VASP isn't wholly independent. "}, "run_times": ["melt and quench of 2 cells with the learned potential PET-MAD, 64 runs (167 atoms): 1,998 to 6,622 s each on 4 vCPUs (AMD EPYC, Intel Xeon).", "r²SCAN relaxation in our DFT code, 128 runs (167 atoms): 124 to 1,223 s each on 16 vCPUs (AMD EPYC, Intel Xeon).", "HSE06 single point in our DFT code, 4 runs (167 atoms): 518 to 1,206 s each on 16 vCPUs (AMD EPYC, Intel Xeon)."]}